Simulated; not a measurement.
{"formula": "MnPdRhSe4", "space_group": "Cm", "property": "Bader charges", "method": {"name": "r²SCAN, with Bader's analysis of the density", "program": "our DFT code", "known_error": "In our tests on over 100 crystals, our DFT code's and VASP's mean charges of an element differed by 0.01 e in the median, and by about 0.3 e at most, in perchlorates, where our DFT code's match a calculation with all the electrons."}, "notes": ["Sites are numbered by element in the order of the structure's list, and are given only where an element's atoms differ by 0.05 e or more.", "A Bader charge is not an oxidation state: in a salt it's usually smaller, and in an alloy it also counts how the atoms share the space.", "Our own script averages the atoms' charges, and gives any maximum of the density on a bond between two like atoms of a non-metal or metalloid to those atoms.", "Electrons between the atoms, as in an electride, count as an atom's unless the density has a maximum there.", "The remaining notes are on the crystal's structure and ground state.", "A non-collinear magnetic order, of which none was calculated, may be lower.", "Without a U, r²SCAN can turn an insulating sulfide or selenide with moments into a metal, as r²SCAN did GaV₄S₈ in our tests, though most such metals had no gap in HSE06 either.", "r²SCAN can give a metal moments that are too large, or that the real one lacks, and can choose the wrong order."], "values": {"mean_charges_e": {"Mn": 1.14, "Pd": 0.25, "Rh": 0.33, "Se": -0.43}, "charges_of_unlike_sites_e": {"Se1": -0.32, "Se2": -0.55, "Se3": -0.54, "Se4": -0.3}, "mean_basin_volumes_Å3": {"Mn": 11.5, "Pd": 16.1, "Rh": 15.6, "Se": 24.1}}, "structure": {"cell": {"a": 13.092, "b": 3.756, "c": 6.523, "beta": 119.51}, "sites": [["Mn", "2a", 0, 0, 0], ["Pd", "2a", 0.2541, 0, 0.2731], ["Rh", "2a", 0.7443, 0, 0.7373], ["Se", "2a", 0.13, 0, 0.4772], ["Se", "2a", 0.3634, 0, 0.0305], ["Se", "2a", 0.6291, 0, 0.9611], ["Se", "2a", 0.869, 0, 0.548]], "relaxed_in": "r²SCAN", "starting_structure": "a calculated one from the Open Quantum Materials Database"}, "ground_state": {"method": "r²SCAN", "program": "our DFT code", "energy_above_hull_meV_per_atom": 85, "magnetic_order": "antiferromagnetic"}, "run_times": {"this_property": ["Our DFT code, r²SCAN single point with Bader charges (14 atoms, 324 k-points, spin-polarised): 93 s on 16 vCPUs (AMD EPYC)."]}}